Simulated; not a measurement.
{"formula": "CaCoB14", "space_group": "Imma", "property": "band gap", "method": {"name": "HSE06, without phonons or spin–orbit coupling", "program": "dft", "known_error": "In our tests on 44 magnetic insulators of 3d metals, HSE06 missed the measured gap, mostly an edge of absorption, by 0.7 eV on average, and was usually too wide."}, "notes": ["Whether the gap is direct is judged in the zone of the magnetic cell, which is twice as large as the crystal's primitive cell and folds its bands.", "HSE06 can open a false gap in a magnetic chalcogenide, pnictide or intermetallic compound of V, Cr, Fe, Co or Ni that is really a metal, or make a real gap far too wide: in one of our tests three times the measured one.", "The remaining notes are on the crystal's structure and ground state.", "r²SCAN puts the magnetic metals Cr, Fe and Co too low in energy beside many of their compounds, so one that has been made can seem unstable, most of all where that element is among its competing phases.", "r²SCAN can choose the wrong magnetic order, or give one to a crystal that really has none."], "caution": "The crystal's structure or ground state is in some doubt; see the notes after the results.", "values": {"band_gap_eV": 1.53, "gap_type": "indirect", "least_direct_gap_eV": 1.69}, "structure": {"cell": {"a": 5.864, "b": 10.468, "c": 8.271}, "sites": [["Ca", "4e", 0, 0.25, 0.6406], ["Co", "4c", 0.25, 0.25, 0.25], ["B", "8h", 0, 0.0888, 0.1675], ["B", "8h", 0, 0.142, 0.3711], ["B", "8h", 0, 0.1659, 0.9665], ["B", "16j", 0.1599, 0.0581, 0.8387], ["B", "16j", 0.249, 0.08, 0.0456]], "relaxed_in": "r²SCAN", "starting_structure": "a calculated one from the Alexandria database"}, "ground_state": {"method": "r²SCAN", "program": "dft", "energy_above_hull_meV_per_atom": 76, "band_gap_eV": 0.23, "magnetic_order": "antiferromagnetic"}, "notes_on_the_results": {"notes": ["The remaining notes are on the crystal's structure and ground state.", "Calculated moments can open a gap as narrow as this crystal's in one that is really a metal, as r²SCAN's do in TaSe₂, though a real gap may also be wider."]}, "run_times": {"this_property": ["HSE06 single point with band energies (64 atoms, 18 k-points, bands at 8 k-points, spin-polarised): 91 s on 16 vCPUs (AMD EPYC)."]}}